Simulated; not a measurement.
{"formula": "Bi14MoO24", "space_group": "P1", "property": "infrared spectrum", "method": {"name": "r²SCAN, from the harmonic vibrations at Γ and the Born charges", "program": "dft", "known_error": "In our tests of r²SCAN on 200 measured infrared and Raman lines of 41 crystals, half of the frequencies were within 1.6% and nine in ten within 7%, soft ones worst, but no intensity was compared with a measurement."}, "notes": ["By symmetry, the optical modes are 114A, seen in both Raman and infrared spectra.", "Only a few kinds of bond are examined in naming a mode's motion, so it may also stretch others.", "The lines are at their harmonic, transverse frequencies. Stability away from Γ wasn't calculated. Intensities are areas, averaged over directions and for a mole of the formula as it's written. A relative one has the largest as 100. Only the main shares of the kinetic energy are given.", "r²SCAN can greatly overstate the polar distortion of a salt of Pb or Bi, and the frequencies and the static permittivity may then be well off.", "The values leave out spin–orbit coupling.", "The remaining notes are on the crystal's structure and ground state.", "With spin–orbit coupling a gap in r²SCAN is usually too narrow, so it needn't be nearer the real one than the gap without."], "caution": "Some of these results are doubtful; see the notes after them.", "values": {"infrared_active_lines": 114, "strongest_line_cm-1": 202, "its_intensity_km_per_mol": 2453, "total_intensity_km_per_mol": 35683, "highest_polar_longitudinal_frequency_cm-1": 899, "lines": [{"frequency_cm-1": 23, "symmetry": "A", "relative_intensity": 0, "raman_active": true, "kinetic_energy": "O 70%, Bi 27%", "motion": "turns MoO₄ groups"}, {"frequency_cm-1": 30, "symmetry": "A", "relative_intensity": 0, "raman_active": true, "kinetic_energy": "Bi 82%, O 18%"}, {"frequency_cm-1": 32, "symmetry": "A", "relative_intensity": 1, "raman_active": true, "kinetic_energy": "Bi 80%, O 20%"}, {"frequency_cm-1": 41, "symmetry": "A", "relative_intensity": 1, "raman_active": true, "kinetic_energy": "Bi 69%, O 21%"}, {"frequency_cm-1": 44, "symmetry": "A", "relative_intensity": 0, "raman_active": true, "kinetic_energy": "Bi 77%, O 19%"}, {"frequency_cm-1": 45, "symmetry": "A", "relative_intensity": 1, "raman_active": true, "kinetic_energy": "Bi 89%"}, {"frequency_cm-1": 55, "symmetry": "A", "relative_intensity": 3, "raman_active": true, "kinetic_energy": "Bi 69%, O 19%"}, {"frequency_cm-1": 56, "symmetry": "A", "relative_intensity": 0, "raman_active": true, "kinetic_energy": "Bi 86%"}, {"frequency_cm-1": 58, "symmetry": "A", "relative_intensity": 3, "raman_active": true, "kinetic_energy": "Bi 53%, O 33%"}, {"frequency_cm-1": 61, "symmetry": "A", "relative_intensity": 6, "raman_active": true, "kinetic_energy": "Bi 77%"}, {"frequency_cm-1": 62, "symmetry": "A", "relative_intensity": 3, "raman_active": true, "kinetic_energy": "Bi 83%"}, {"frequency_cm-1": 64, "symmetry": "A", "relative_intensity": 0, "raman_active": true, "kinetic_energy": "Bi 92%"}, {"frequency_cm-1": 65, "symmetry": "A", "relative_intensity": 0, "raman_active": true, "kinetic_energy": "Bi 69%, O 19%"}, {"frequency_cm-1": 66, "symmetry": "A", "relative_intensity": 2, "raman_active": true, "kinetic_energy": "Bi 78%, O 17%"}, {"frequency_cm-1": 68, "symmetry": "A", "relative_intensity": 3, "raman_active": true, "kinetic_energy": "Bi 85%"}, {"frequency_cm-1": 69, "symmetry": "A", "relative_intensity": 0, "raman_active": true, "kinetic_energy": "Bi 62%, O 21%, Mo 18%"}, {"frequency_cm-1": 70, "symmetry": "A", "relative_intensity": 0, "raman_active": true, "kinetic_energy": "Bi 93%"}, {"frequency_cm-1": 71, "symmetry": "A", "relative_intensity": 0, "raman_active": true, "kinetic_energy": "Bi 92%"}, {"frequency_cm-1": 74, "symmetry": "A", "relative_intensity": 3, "raman_active": true, "kinetic_energy": "Bi 91%"}, {"frequency_cm-1": 74, "symmetry": "A", "relative_intensity": 0, "raman_active": true, "kinetic_energy": "Bi 84%"}, {"frequency_cm-1": 76, "symmetry": "A", "relative_intensity": 2, "raman_active": true, "kinetic_energy": "Bi 81%"}, {"frequency_cm-1": 77, "symmetry": "A", "relative_intensity": 3, "raman_active": true, "kinetic_energy": "Bi 59%, O 24%, Mo 17%"}, {"frequency_cm-1": 91, "symmetry": "A", "relative_intensity": 0, "raman_active": true, "kinetic_energy": "Bi 85%"}, {"frequency_cm-1": 92, "symmetry": "A", "relative_intensity": 0, "raman_active": true, "kinetic_energy": "Bi 91%"}, {"frequency_cm-1": 94, "symmetry": "A", "relative_intensity": 2, "raman_active": true, "kinetic_energy": "Bi 64%, O 31%"}, {"frequency_cm-1": 96, "symmetry": "A", "relative_intensity": 1, "raman_active": true, "kinetic_energy": "Bi 81%, O 16%"}, {"frequency_cm-1": 97, "symmetry": "A", "relative_intensity": 3, "raman_active": true, "kinetic_energy": "Bi 67%, O 29%"}, {"frequency_cm-1": 98, "symmetry": "A", "relative_intensity": 0, "raman_active": true, "kinetic_energy": "Bi 83%, O 16%"}, {"frequency_cm-1": 101, "symmetry": "A", "relative_intensity": 1, "raman_active": true, "kinetic_energy": "Bi 75%, O 23%"}, {"frequency_cm-1": 102, "symmetry": "A", "relative_intensity": 3, "raman_active": true, "kinetic_energy": "Bi 72%, O 27%"}, {"frequency_cm-1": 105, "symmetry": "A", "relative_intensity": 2, "raman_active": true, "kinetic_energy": "Bi 84%, O 16%"}, {"frequency_cm-1": 107, "symmetry": "A", "relative_intensity": 0, "raman_active": true, "kinetic_energy": "Bi 78%, O 21%"}, {"frequency_cm-1": 114, "symmetry": "A", "relative_intensity": 7, "raman_active": true, "kinetic_energy": "Bi 75%, O 25%"}, {"frequency_cm-1": 115, "symmetry": "A", "relative_intensity": 5, "raman_active": true, "kinetic_energy": "Bi 70%, O 29%"}, {"frequency_cm-1": 117, "symmetry": "A", "relative_intensity": 6, "raman_active": true, "kinetic_energy": "Bi 75%, O 23%"}, {"frequency_cm-1": 119, "symmetry": "A", "relative_intensity": 4, "raman_active": true, "kinetic_energy": "Bi 76%, O 23%"}, {"frequency_cm-1": 125, "symmetry": "A", "relative_intensity": 3, "raman_active": true, "kinetic_energy": "Bi 60%, O 38%"}, {"frequency_cm-1": 126, "symmetry": "A", "relative_intensity": 5, "raman_active": true, "kinetic_energy": "Bi 49%, O 47%"}, {"frequency_cm-1": 127, "symmetry": "A", "relative_intensity": 0, "raman_active": true, "kinetic_energy": "Bi 79%, O 20%"}, {"frequency_cm-1": 130, "symmetry": "A", "relative_intensity": 0, "raman_active": true, "kinetic_energy": "O 71%, Bi 29%"}, {"frequency_cm-1": 132, "symmetry": "A", "relative_intensity": 1, "raman_active": true, "kinetic_energy": "O 67%, Bi 33%"}, {"frequency_cm-1": 134, "symmetry": "A", "relative_intensity": 8, "raman_active": true, "kinetic_energy": "O 69%, Bi 30%"}, {"frequency_cm-1": 136, "symmetry": "A", "relative_intensity": 9, "raman_active": true, "kinetic_energy": "O 69%, Bi 31%"}, {"frequency_cm-1": 137, "symmetry": "A", "relative_intensity": 8, "raman_active": true, "kinetic_energy": "O 69%, Bi 31%"}, {"frequency_cm-1": 143, "symmetry": "A", "relative_intensity": 1, "raman_active": true, "kinetic_energy": "Bi 90%"}, {"frequency_cm-1": 152, "symmetry": "A", "relative_intensity": 3, "raman_active": true, "kinetic_energy": "Bi 88%"}, {"frequency_cm-1": 159, "symmetry": "A", "relative_intensity": 16, "raman_active": true, "kinetic_energy": "Bi 70%, O 30%"}, {"frequency_cm-1": 160, "symmetry": "A", "relative_intensity": 18, "raman_active": true, "kinetic_energy": "Bi 70%, O 30%"}, {"frequency_cm-1": 166, "symmetry": "A", "relative_intensity": 1, "raman_active": true, "kinetic_energy": "Bi 55%, O 45%"}, {"frequency_cm-1": 170, "symmetry": "A", "relative_intensity": 1, "raman_active": true, "kinetic_energy": "Bi 90%"}, {"frequency_cm-1": 188, "symmetry": "A", "relative_intensity": 66, "raman_active": true, "kinetic_energy": "O 69%, Bi 30%"}, {"frequency_cm-1": 193, "symmetry": "A", "relative_intensity": 63, "raman_active": true, "kinetic_energy": "O 74%, Bi 26%"}, {"frequency_cm-1": 200, "symmetry": "A", "relative_intensity": 92, "raman_active": true, "kinetic_energy": "O 72%, Bi 28%"}, {"frequency_cm-1": 202, "symmetry": "A", "relative_intensity": 100, "raman_active": true, "kinetic_energy": "O 72%, Bi 28%"}, {"frequency_cm-1": 205, "symmetry": "A", "relative_intensity": 11, "raman_active": true, "kinetic_energy": "O 83%, Bi 17%"}, {"frequency_cm-1": 210, "symmetry": "A", "relative_intensity": 0, "raman_active": true, "kinetic_energy": "O 89%"}, {"frequency_cm-1": 213, "symmetry": "A", "relative_intensity": 0, "raman_active": true, "kinetic_energy": "O 88%"}, {"frequency_cm-1": 214, "symmetry": "A", "relative_intensity": 2, "raman_active": true, "kinetic_energy": "O 87%"}, {"frequency_cm-1": 234, "symmetry": "A", "relative_intensity": 6, "raman_active": true, "kinetic_energy": "O 81%, Bi 19%"}, {"frequency_cm-1": 238, "symmetry": "A", "relative_intensity": 70, "raman_active": true, "kinetic_energy": "O 85%"}, {"frequency_cm-1": 244, "symmetry": "A", "relative_intensity": 2, "raman_active": true, "kinetic_energy": "O 87%", "motion": "stretches Bi–O"}, {"frequency_cm-1": 249, "symmetry": "A", "relative_intensity": 38, "raman_active": true, "kinetic_energy": "O 89%", "motion": "stretches Bi–O"}, {"frequency_cm-1": 261, "symmetry": "A", "relative_intensity": 0, "raman_active": true, "kinetic_energy": "O 86%"}, {"frequency_cm-1": 273, "symmetry": "A", "relative_intensity": 22, "raman_active": true, "kinetic_energy": "O 94%", "motion": "stretches Bi–O"}, {"frequency_cm-1": 274, "symmetry": "A", "relative_intensity": 8, "raman_active": true, "kinetic_energy": "O 84%"}, {"frequency_cm-1": 277, "symmetry": "A", "relative_intensity": 5, "raman_active": true, "kinetic_energy": "O 93%", "motion": "stretches Bi–O"}, {"frequency_cm-1": 280, "symmetry": "A", "relative_intensity": 52, "raman_active": true, "kinetic_energy": "O 95%"}, {"frequency_cm-1": 281, "symmetry": "A", "relative_intensity": 31, "raman_active": true, "kinetic_energy": "O 94%"}, {"frequency_cm-1": 285, "symmetry": "A", "relative_intensity": 7, "raman_active": true, "kinetic_energy": "O 90%"}, {"frequency_cm-1": 287, "symmetry": "A", "relative_intensity": 19, "raman_active": true, "kinetic_energy": "O 91%", "motion": "stretches Bi–O"}, {"frequency_cm-1": 290, "symmetry": "A", "relative_intensity": 10, "raman_active": true, "kinetic_energy": "O 94%"}, {"frequency_cm-1": 294, "symmetry": "A", "relative_intensity": 7, "raman_active": true, "kinetic_energy": "O 96%"}, {"frequency_cm-1": 295, "symmetry": "A", "relative_intensity": 12, "raman_active": true, "kinetic_energy": "O 97%"}, {"frequency_cm-1": 298, "symmetry": "A", "relative_intensity": 0, "raman_active": true, "kinetic_energy": "O 96%", "motion": "bends MoO₄ groups"}, {"frequency_cm-1": 307, "symmetry": "A", "relative_intensity": 1, "raman_active": true, "kinetic_energy": "O 90%", "motion": "bends MoO₄ groups"}, {"frequency_cm-1": 309, "symmetry": "A", "relative_intensity": 2, "raman_active": true, "kinetic_energy": "O 86%", "motion": "bends MoO₄ groups"}, {"frequency_cm-1": 314, "symmetry": "A", "relative_intensity": 1, "raman_active": true, "kinetic_energy": "O 91%"}, {"frequency_cm-1": 317, "symmetry": "A", "relative_intensity": 2, "raman_active": true, "kinetic_energy": "O 94%"}, {"frequency_cm-1": 323, "symmetry": "A", "relative_intensity": 3, "raman_active": true, "kinetic_energy": "O 89%", "motion": "bends MoO₄ groups"}, {"frequency_cm-1": 328, "symmetry": "A", "relative_intensity": 13, "raman_active": true, "kinetic_energy": "O 96%", "motion": "stretches Bi–O"}, {"frequency_cm-1": 331, "symmetry": "A", "relative_intensity": 13, "raman_active": true, "kinetic_energy": "O 94%"}, {"frequency_cm-1": 336, "symmetry": "A", "relative_intensity": 15, "raman_active": true, "kinetic_energy": "O 96%", "motion": "stretches Bi–O"}, {"frequency_cm-1": 340, "symmetry": "A", "relative_intensity": 22, "raman_active": true, "kinetic_energy": "O 97%", "motion": "stretches Bi–O"}, {"frequency_cm-1": 351, "symmetry": "A", "relative_intensity": 1, "raman_active": true, "kinetic_energy": "O 99%"}, {"frequency_cm-1": 378, "symmetry": "A", "relative_intensity": 1, "raman_active": true, "kinetic_energy": "O 99%"}, {"frequency_cm-1": 379, "symmetry": "A", "relative_intensity": 5, "raman_active": true, "kinetic_energy": "O 99%", "motion": "stretches Bi–O"}, {"frequency_cm-1": 414, "symmetry": "A", "relative_intensity": 7, "raman_active": true, "kinetic_energy": "O 99%", "motion": "stretches Bi–O"}, {"frequency_cm-1": 420, "symmetry": "A", "relative_intensity": 0, "raman_active": true, "kinetic_energy": "O 99%", "motion": "stretches Bi–O"}, {"frequency_cm-1": 430, "symmetry": "A", "relative_intensity": 2, "raman_active": true, "kinetic_energy": "O 99%", "motion": "stretches Bi–O"}, {"frequency_cm-1": 431, "symmetry": "A", "relative_intensity": 0, "raman_active": true, "kinetic_energy": "O 99%", "motion": "stretches Bi–O"}, {"frequency_cm-1": 435, "symmetry": "A", "relative_intensity": 2, "raman_active": true, "kinetic_energy": "O 99%", "motion": "stretches Bi–O"}, {"frequency_cm-1": 445, "symmetry": "A", "relative_intensity": 2, "raman_active": true, "kinetic_energy": "O 99%", "motion": "stretches Bi–O"}, {"frequency_cm-1": 451, "symmetry": "A", "relative_intensity": 1, "raman_active": true, "kinetic_energy": "O 100%", "motion": "stretches Bi–O"}, {"frequency_cm-1": 469, "symmetry": "A", "relative_intensity": 57, "raman_active": true, "kinetic_energy": "O 97%", "motion": "stretches Bi–O"}, {"frequency_cm-1": 471, "symmetry": "A", "relative_intensity": 55, "raman_active": true, "kinetic_energy": "O 97%", "motion": "stretches Bi–O"}, {"frequency_cm-1": 474, "symmetry": "A", "relative_intensity": 28, "raman_active": true, "kinetic_energy": "O 96%", "motion": "stretches Bi–O"}, {"frequency_cm-1": 489, "symmetry": "A", "relative_intensity": 10, "raman_active": true, "kinetic_energy": "O 97%", "motion": "stretches Bi–O"}, {"frequency_cm-1": 489, "symmetry": "A", "relative_intensity": 13, "raman_active": true, "kinetic_energy": "O 97%", "motion": "stretches Bi–O"}, {"frequency_cm-1": 499, "symmetry": "A", "relative_intensity": 0, "raman_active": true, "kinetic_energy": "O 97%", "motion": "stretches Bi–O"}, {"frequency_cm-1": 505, "symmetry": "A", "relative_intensity": 0, "raman_active": true, "kinetic_energy": "O 97%", "motion": "stretches Bi–O"}, {"frequency_cm-1": 509, "symmetry": "A", "relative_intensity": 0, "raman_active": true, "kinetic_energy": "O 97%", "motion": "stretches Bi–O"}, {"frequency_cm-1": 514, "symmetry": "A", "relative_intensity": 0, "raman_active": true, "kinetic_energy": "O 98%", "motion": "stretches Bi–O"}, {"frequency_cm-1": 530, "symmetry": "A", "relative_intensity": 1, "raman_active": true, "kinetic_energy": "O 97%", "motion": "stretches Bi–O"}, {"frequency_cm-1": 548, "symmetry": "A", "relative_intensity": 2, "raman_active": true, "kinetic_energy": "O 97%", "motion": "stretches Bi–O"}, {"frequency_cm-1": 599, "symmetry": "A", "relative_intensity": 62, "raman_active": true, "kinetic_energy": "O 97%", "motion": "stretches Bi–O"}, {"frequency_cm-1": 604, "symmetry": "A", "relative_intensity": 93, "raman_active": true, "kinetic_energy": "O 97%", "motion": "stretches Bi–O"}, {"frequency_cm-1": 611, "symmetry": "A", "relative_intensity": 28, "raman_active": true, "kinetic_energy": "O 97%", "motion": "stretches Bi–O"}, {"frequency_cm-1": 614, "symmetry": "A", "relative_intensity": 7, "raman_active": true, "kinetic_energy": "O 96%", "motion": "stretches Bi–O"}, {"frequency_cm-1": 615, "symmetry": "A", "relative_intensity": 20, "raman_active": true, "kinetic_energy": "O 96%", "motion": "stretches Bi–O"}, {"frequency_cm-1": 625, "symmetry": "A", "relative_intensity": 79, "raman_active": true, "kinetic_energy": "O 96%", "motion": "stretches Bi–O"}, {"frequency_cm-1": 809, "symmetry": "A", "relative_intensity": 48, "raman_active": true, "kinetic_energy": "O 78%, Mo 21%", "motion": "stretches Mo–O antisymmetrically"}, {"frequency_cm-1": 816, "symmetry": "A", "relative_intensity": 41, "raman_active": true, "kinetic_energy": "O 79%, Mo 21%", "motion": "stretches Mo–O antisymmetrically"}, {"frequency_cm-1": 826, "symmetry": "A", "relative_intensity": 44, "raman_active": true, "kinetic_energy": "O 79%, Mo 21%", "motion": "stretches Mo–O antisymmetrically"}, {"frequency_cm-1": 899, "symmetry": "A", "relative_intensity": 0, "raman_active": true, "kinetic_energy": "O 100%", "motion": "stretches Mo–O symmetrically"}]}, "structure": {"cell": {"a": 8.767, "b": 8.793, "c": 10.585, "alpha": 65.77, "beta": 65.8, "gamma": 89.85}, "sites": [["Bi", "1a", 0, 0, 0], ["Bi", "1a", 0.0249, 0.4947, 0.6617], ["Bi", "1a", 0.1157, 0.9342, 0.3539], ["Bi", "1a", 0.1979, 0.4081, 0.9973], ["Bi", "1a", 0.25, 0.8349, 0.6611], ["Bi", "1a", 0.3368, 0.339, 0.3229], ["Bi", "1a", 0.4061, 0.8055, 0.0034], ["Bi", "1a", 0.5345, 0.7504, 0.318], ["Bi", "1a", 0.5992, 0.2128, -0.0007], ["Bi", "1a", 0.6788, 0.7156, 0.6681], ["Bi", "1a", 0.745, 0.1459, 0.3212], ["Bi", "1a", 0.8145, 0.6225, 0.9784], ["Bi", "1a", 0.9042, 0.0591, 0.6675], ["Bi", "1a", 0.942, 0.5545, 0.3175], ["Mo", "1a", 0.4839, 0.3031, 0.6315], ["O", "1a", 0.0099, 0.8743, 0.8229], ["O", "1a", 0.0727, 0.5807, 0.816], ["O", "1a", 0.0896, 0.399, 0.4183], ["O", "1a", 0.1386, 0.7688, 0.1698], ["O", "1a", 0.1646, 0.0316, 0.5088], ["O", "1a", 0.226, 0.7328, 0.5081], ["O", "1a", 0.2713, 0.209, 0.6973], ["O", "1a", 0.2882, 0.2733, 0.1709], ["O", "1a", 0.3545, 0.6484, 0.9067], ["O", "1a", 0.4717, 0.9462, 0.1619], ["O", "1a", 0.4674, 0.6065, 0.1565], ["O", "1a", 0.4873, 0.4663, 0.6887], ["O", "1a", 0.581, 0.3951, 0.4268], ["O", "1a", 0.5886, 0.9032, 0.4164], ["O", "1a", 0.5984, 0.1497, 0.7002], ["O", "1a", 0.645, 0.2733, 0.1527], ["O", "1a", 0.711, 0.8171, 0.8247], ["O", "1a", 0.769, 0.516, 0.8177], ["O", "1a", 0.7994, 0.7841, 0.1472], ["O", "1a", 0.8468, 0.1549, 0.9057], ["O", "1a", 0.8663, 0.9766, 0.5079], ["O", "1a", 0.9229, 0.6742, 0.5084], ["O", "1a", 0.9603, 0.0917, 0.1755], ["O", "1a", 0.9832, 0.4619, 0.1449]], "relaxed_in": "r²SCAN", "starting_structure": "a calculated one from the Materials Project"}, "ground_state": {"method": "r²SCAN", "program": "dft", "energy_above_hull_meV_per_atom": 0, "magnetic_order": "none"}, "notes_on_the_results": {"notes": ["The second strongest line, at 604 cm⁻¹, is 93% as strong as the strongest, so a small error could make them change places.", "The Born charges, as means over directions and each element's atoms, are 4.03 for Bi, 4.41 for Mo and −2.54 for O. A line's dipole needn't follow from the mean Born charges, since their principal values run from 2.34 to 5.22 for Bi and from −4.25 to −0.86 for O.", "The lowest vibration at Γ, at 23 cm⁻¹, is too near zero to tell whether the crystal would distort.", "The remaining notes are on the crystal's structure and ground state.", "The ground state's band edges weren't searched for again with spin–orbit coupling, so its gap with that may be too wide.", "Without spin–orbit coupling, a wide gap in r²SCAN of an oxide of Bi is typically within about 10% of the measured edge of absorption."]}, "run_times": {"this_property": ["r²SCAN DFPT Γ-point phonons, permittivity and Born charges with their ground state (39 atoms, 3×3×3 k-mesh, further k-points of its own for the field's response): 16 min on 16 vCPUs (Intel Xeon)."]}}